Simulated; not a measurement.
{"series": "on several surfaces: first Zr(NMe₂)₄ binds at X–H and loses NMe₂ as HNMe₂; and in this step the grafted group loses NMe₂ as HNMe₂ to another X–H", "what_changes": "the surface", "about": "These values are gathered from the members' own records, and the series may have further members that aren't given here. A pair of members is compared in the methods that have both. The methods disagree on it if two put it in opposite orders, each by more than any stated margin, and it's otherwise too close to tell if one is within that margin. Signs are counted likewise. A percentage is null where the mean size is within the margin. Agreement between methods doesn't show that they're right.", "quantities": [{"quantity": "the barrier from the lowest earlier minimum on the surface to the saddle, in eV", "methods_and_checks": [{"for": ["Si(100)-(2×1), with one OH and one H on each dimer, and every OH on the same side of the row", "hydroxylated monoclinic HfO₂(001), with 7.6 bridging OH per nm²"], "about": "Plane-wave PAW DFT on slabs in VASP 6.6.1, with no zero-point terms. A learned potential proposed the structures, r²SCAN+rVV10 converged them, and any other method is a single point on those. This sort of step missed our check against measurements. Against 4 measured apparent activation energies, of silanes with silica's OH and of water with Al–CH₃, with zero-point terms added, r²SCAN+rVV10 was off by 0.27 eV on average (31% of their mean size), and too low in 2. On the same structures the error was 0.26 eV (30%) in HSE06-D3(BJ), 0.28 eV (33%) in rev-vdW-DF2, 0.48 eV (56%) in RPBE. Of 5 differences over 0.3 eV between those cases, r²SCAN+rVV10 had the right sign in 3, and was off by 0.45 eV (55%) on average. One reference was measured in supercritical CO₂, and one is our slope through two measured rates. No barrier of a metal precursor, or on a nitride, was checked. As a rough test of energies, one molecule's ligand exchanges in r²SCAN+rVV10 released this share of a whole cycle's measured heat, which includes the film's condensation: 72% for Al₂O₃. These checks, and any counts of repeated searches, are from calculations in our DFT code, another code. On our DFT code's structures for 81 cases, VASP's barriers and energies differed from that code's by a mean 0.016 eV in r²SCAN+rVV10 (1.4% of their mean size), by 0.009 eV or less in HSE06-D3(BJ) and RPBE (under 1%), and by 0.031 eV in rev-vdW-DF2 (3%). In the 38 quickest of 64 cases that were repeated whole, r²SCAN+rVV10's values differed by a median 0.013 eV (1%). But three of those searches ended with another path or site, and had values up to fourfold, or 1.5 eV, apart. RPBE has no dispersion term, so can put a state that dispersion binds, as it does a large adsorbed molecule, far too high. The methods' agreement is therefore also counted without it."}, {"for": ["α-cristobalite SiO₂(101) with 4.9 single silanols per nm²", "β-Si₃N₄(0001) with 6.0 NH₂ and 6.0 NH per nm²"], "about": "Plane-wave PAW DFT on slabs in VASP 6.6.1, with no zero-point terms. A learned potential proposed the structures, r²SCAN+rVV10 converged them, and any other method is a single point on those. This sort of step missed our check against measurements. Against 4 measured apparent activation energies, of silanes with silica's OH and of water with Al–CH₃, with zero-point terms added, r²SCAN+rVV10 was off by 0.27 eV on average (31% of their mean size), and too low in 2. On the same structures the error was 0.26 eV (30%) in HSE06-D3(BJ), 0.28 eV (33%) in rev-vdW-DF2, 0.48 eV (56%) in RPBE. Of 5 differences over 0.3 eV between those cases, r²SCAN+rVV10 had the right sign in 3, and was off by 0.45 eV (55%) on average. One reference was measured in supercritical CO₂, and one is our slope through two measured rates. No barrier of a metal precursor, or on a nitride, was checked. As a rough test of energies, one molecule's ligand exchanges in r²SCAN+rVV10 released this share of a whole cycle's measured heat, which includes the film's condensation: 72% for Al₂O₃. These checks, and any counts of repeated searches, are from calculations in our DFT code, another code. On our DFT code's structures for 81 cases, VASP's barriers and energies differed from that code's by a mean 0.016 eV in r²SCAN+rVV10 (1.4% of their mean size), by 0.009 eV or less in HSE06-D3(BJ) and RPBE (under 1%), and by 0.031 eV in rev-vdW-DF2 (3%). In the 38 quickest of 64 cases that were repeated whole, r²SCAN+rVV10's values differed by a median 0.013 eV (1%). But three of those searches ended with another path or site, and had values up to fourfold, or 1.5 eV, apart. RPBE has no dispersion term, so can put a state that dispersion binds, as it does a large adsorbed molecule, far too high. The methods' agreement is therefore also counted without it. A value “on a cluster” is a hybrid's on the slab, corrected to the named method on a cluster that is cut from it, and so isn't independent of that hybrid's."}], "members": [{"member": "Si(100)-(2×1), with one OH and one H on each dimer, and every OH on the same side of the row", "note": "No saddle was found, and the barrier is unknown."}, {"member": "hydroxylated monoclinic HfO₂(001), with 7.6 bridging OH per nm²", "r²SCAN+rVV10": 0.48, "HSE06-D3(BJ)": 0.47, "rev-vdW-DF2": 0.43, "RPBE": 0.42}, {"member": "α-cristobalite SiO₂(101) with 4.9 single silanols per nm²", "note": "Its own record lists a doubt. It counts from a metastable form of the surface, which other members may not.", "r²SCAN+rVV10": 0.02, "HSE06-D3(BJ)": 0.04, "rev-vdW-DF2": 0.0, "RPBE": 0.03, "ωB97M-V on a cluster": 0.09}, {"member": "β-Si₃N₄(0001) with 6.0 NH₂ and 6.0 NH per nm²", "note": "Its own record lists a doubt. Its step draws two distant sites together, and its energies may be far lower at a closer pair.", "r²SCAN+rVV10": 0.65, "HSE06-D3(BJ)": 0.7, "rev-vdW-DF2": 0.62, "RPBE": 0.78, "ωB97M-V on a cluster": 0.78}], "agreement": {"margin": 0.03, "all methods but RPBE and ωB97M-V on a cluster": {"on_each_member's_sign": {"agree": 2, "disagree": 0, "too_close_to_tell": 1}, "on_each_pair's_order": {"agree": 3, "disagree": 0}}, "all methods": {"on_each_member's_sign": {"agree": 2, "disagree": 0, "too_close_to_tell": 1}, "on_each_pair's_order": {"agree": 3, "disagree": 0}}, "HSE06-D3(BJ) against r²SCAN+rVV10": {"on_each_member's_sign": {"agree": 2, "disagree": 0, "too_close_to_tell": 1}, "on_each_pair's_order": {"agree": 3, "disagree": 0}, "mean_difference": 0.02, "mean_absolute_difference_as_percent_of_the_mean_size": 7.0, "mean_absolute_difference_in_changes_between_members_as_percent_of_their_mean_size": 9.5}, "rev-vdW-DF2 against r²SCAN+rVV10": {"on_each_member's_sign": {"agree": 2, "disagree": 0, "too_close_to_tell": 1}, "on_each_pair's_order": {"agree": 3, "disagree": 0}, "mean_difference": -0.0333, "mean_absolute_difference_as_percent_of_the_mean_size": 8.7, "mean_absolute_difference_in_changes_between_members_as_percent_of_their_mean_size": 4.8}, "RPBE against r²SCAN+rVV10": {"on_each_member's_sign": {"agree": 2, "disagree": 0, "too_close_to_tell": 1}, "on_each_pair's_order": {"agree": 3, "disagree": 0}, "mean_difference": 0.0267, "mean_absolute_difference_as_percent_of_the_mean_size": 17.4, "mean_absolute_difference_in_changes_between_members_as_percent_of_their_mean_size": 30.2}, "ωB97M-V on a cluster against r²SCAN+rVV10": {"on_each_member's_sign": {"agree": 1, "disagree": 0, "too_close_to_tell": 1}, "on_each_pair's_order": {"agree": 1, "disagree": 0}, "mean_difference": 0.1, "mean_absolute_difference_as_percent_of_the_mean_size": 29.9, "mean_absolute_difference_in_changes_between_members_as_percent_of_their_mean_size": 9.5}}}, {"quantity": "the largest rise on the whole way from the reactants to the products, any desorption included, in eV", "methods_and_checks": [{"for": ["Si(100)-(2×1), with one OH and one H on each dimer, and every OH on the same side of the row", "hydroxylated monoclinic HfO₂(001), with 7.6 bridging OH per nm²"], "about": "Plane-wave PAW DFT on slabs in VASP 6.6.1, with no zero-point terms. A learned potential proposed the structures, r²SCAN+rVV10 converged them, and any other method is a single point on those. This sort of step missed our check against measurements. Against 4 measured apparent activation energies, of silanes with silica's OH and of water with Al–CH₃, with zero-point terms added, r²SCAN+rVV10 was off by 0.27 eV on average (31% of their mean size), and too low in 2. On the same structures the error was 0.26 eV (30%) in HSE06-D3(BJ), 0.28 eV (33%) in rev-vdW-DF2, 0.48 eV (56%) in RPBE. Of 5 differences over 0.3 eV between those cases, r²SCAN+rVV10 had the right sign in 3, and was off by 0.45 eV (55%) on average. One reference was measured in supercritical CO₂, and one is our slope through two measured rates. No barrier of a metal precursor, or on a nitride, was checked. As a rough test of energies, one molecule's ligand exchanges in r²SCAN+rVV10 released this share of a whole cycle's measured heat, which includes the film's condensation: 72% for Al₂O₃. These checks, and any counts of repeated searches, are from calculations in our DFT code, another code. On our DFT code's structures for 81 cases, VASP's barriers and energies differed from that code's by a mean 0.016 eV in r²SCAN+rVV10 (1.4% of their mean size), by 0.009 eV or less in HSE06-D3(BJ) and RPBE (under 1%), and by 0.031 eV in rev-vdW-DF2 (3%). In the 38 quickest of 64 cases that were repeated whole, r²SCAN+rVV10's values differed by a median 0.013 eV (1%). But three of those searches ended with another path or site, and had values up to fourfold, or 1.5 eV, apart. RPBE has no dispersion term, so can put a state that dispersion binds, as it does a large adsorbed molecule, far too high. The methods' agreement is therefore also counted without it."}, {"for": ["α-cristobalite SiO₂(101) with 4.9 single silanols per nm²", "β-Si₃N₄(0001) with 6.0 NH₂ and 6.0 NH per nm²"], "about": "Plane-wave PAW DFT on slabs in VASP 6.6.1, with no zero-point terms. A learned potential proposed the structures, r²SCAN+rVV10 converged them, and any other method is a single point on those. This sort of step missed our check against measurements. Against 4 measured apparent activation energies, of silanes with silica's OH and of water with Al–CH₃, with zero-point terms added, r²SCAN+rVV10 was off by 0.27 eV on average (31% of their mean size), and too low in 2. On the same structures the error was 0.26 eV (30%) in HSE06-D3(BJ), 0.28 eV (33%) in rev-vdW-DF2, 0.48 eV (56%) in RPBE. Of 5 differences over 0.3 eV between those cases, r²SCAN+rVV10 had the right sign in 3, and was off by 0.45 eV (55%) on average. One reference was measured in supercritical CO₂, and one is our slope through two measured rates. No barrier of a metal precursor, or on a nitride, was checked. As a rough test of energies, one molecule's ligand exchanges in r²SCAN+rVV10 released this share of a whole cycle's measured heat, which includes the film's condensation: 72% for Al₂O₃. These checks, and any counts of repeated searches, are from calculations in our DFT code, another code. On our DFT code's structures for 81 cases, VASP's barriers and energies differed from that code's by a mean 0.016 eV in r²SCAN+rVV10 (1.4% of their mean size), by 0.009 eV or less in HSE06-D3(BJ) and RPBE (under 1%), and by 0.031 eV in rev-vdW-DF2 (3%). In the 38 quickest of 64 cases that were repeated whole, r²SCAN+rVV10's values differed by a median 0.013 eV (1%). But three of those searches ended with another path or site, and had values up to fourfold, or 1.5 eV, apart. RPBE has no dispersion term, so can put a state that dispersion binds, as it does a large adsorbed molecule, far too high. The methods' agreement is therefore also counted without it. A value “on a cluster” is a hybrid's on the slab, corrected to the named method on a cluster that is cut from it, and so isn't independent of that hybrid's."}], "members": [{"member": "Si(100)-(2×1), with one OH and one H on each dimer, and every OH on the same side of the row", "note": "No saddle was found, and the barrier is unknown."}, {"member": "hydroxylated monoclinic HfO₂(001), with 7.6 bridging OH per nm²", "r²SCAN+rVV10": 1.26, "HSE06-D3(BJ)": 1.21, "rev-vdW-DF2": 1.13, "RPBE": 0.42}, {"member": "α-cristobalite SiO₂(101) with 4.9 single silanols per nm²", "note": "Its own record lists a doubt. It counts from a metastable form of the surface, which other members may not.", "r²SCAN+rVV10": 0.96, "HSE06-D3(BJ)": 0.83, "rev-vdW-DF2": 0.87, "RPBE": 0.03, "ωB97M-V on a cluster": 0.88}, {"member": "β-Si₃N₄(0001) with 6.0 NH₂ and 6.0 NH per nm²", "note": "Its own record lists a doubt. Its step draws two distant sites together, and its energies may be far lower at a closer pair.", "r²SCAN+rVV10": 0.74, "HSE06-D3(BJ)": 0.7, "rev-vdW-DF2": 0.65, "RPBE": 0.78, "ωB97M-V on a cluster": 0.78}], "agreement": {"margin": 0.03, "all methods but RPBE and ωB97M-V on a cluster": {"on_each_member's_sign": {"agree": 3, "disagree": 0}, "on_each_pair's_order": {"agree": 3, "disagree": 0}}, "all methods": {"on_each_member's_sign": {"agree": 2, "disagree": 0, "too_close_to_tell": 1}, "on_each_pair's_order": {"agree": 1, "disagree": 2}}, "HSE06-D3(BJ) against r²SCAN+rVV10": {"on_each_member's_sign": {"agree": 3, "disagree": 0}, "on_each_pair's_order": {"agree": 3, "disagree": 0}, "mean_difference": -0.0733, "mean_absolute_difference_as_percent_of_the_mean_size": 7.4, "mean_absolute_difference_in_changes_between_members_as_percent_of_their_mean_size": 17.3}, "rev-vdW-DF2 against r²SCAN+rVV10": {"on_each_member's_sign": {"agree": 3, "disagree": 0}, "on_each_pair's_order": {"agree": 3, "disagree": 0}, "mean_difference": -0.103, "mean_absolute_difference_as_percent_of_the_mean_size": 10.5, "mean_absolute_difference_in_changes_between_members_as_percent_of_their_mean_size": 7.7}, "RPBE against r²SCAN+rVV10": {"on_each_member's_sign": {"agree": 2, "disagree": 0, "too_close_to_tell": 1}, "on_each_pair's_order": {"agree": 1, "disagree": 2}, "mean_difference": -0.577, "mean_absolute_difference_as_percent_of_the_mean_size": 61.1, "mean_absolute_difference_in_changes_between_members_as_percent_of_their_mean_size": 186.5}, "ωB97M-V on a cluster against r²SCAN+rVV10": {"on_each_member's_sign": {"agree": 2, "disagree": 0}, "on_each_pair's_order": {"agree": 1, "disagree": 0}, "mean_difference": -0.02, "mean_absolute_difference_as_percent_of_the_mean_size": 7.1, "mean_absolute_difference_in_changes_between_members_as_percent_of_their_mean_size": 54.5}}}, {"quantity": "the reaction energy, in eV", "methods_and_checks": [{"for": ["Si(100)-(2×1), with one OH and one H on each dimer, and every OH on the same side of the row", "hydroxylated monoclinic HfO₂(001), with 7.6 bridging OH per nm²"], "about": "Plane-wave PAW DFT on slabs in VASP 6.6.1, with no zero-point terms. A learned potential proposed the structures, r²SCAN+rVV10 converged them, and any other method is a single point on those. This sort of step missed our check against measurements. Against 4 measured apparent activation energies, of silanes with silica's OH and of water with Al–CH₃, with zero-point terms added, r²SCAN+rVV10 was off by 0.27 eV on average (31% of their mean size), and too low in 2. On the same structures the error was 0.26 eV (30%) in HSE06-D3(BJ), 0.28 eV (33%) in rev-vdW-DF2, 0.48 eV (56%) in RPBE. Of 5 differences over 0.3 eV between those cases, r²SCAN+rVV10 had the right sign in 3, and was off by 0.45 eV (55%) on average. One reference was measured in supercritical CO₂, and one is our slope through two measured rates. No barrier of a metal precursor, or on a nitride, was checked. As a rough test of energies, one molecule's ligand exchanges in r²SCAN+rVV10 released this share of a whole cycle's measured heat, which includes the film's condensation: 72% for Al₂O₃. These checks, and any counts of repeated searches, are from calculations in our DFT code, another code. On our DFT code's structures for 81 cases, VASP's barriers and energies differed from that code's by a mean 0.016 eV in r²SCAN+rVV10 (1.4% of their mean size), by 0.009 eV or less in HSE06-D3(BJ) and RPBE (under 1%), and by 0.031 eV in rev-vdW-DF2 (3%). In the 38 quickest of 64 cases that were repeated whole, r²SCAN+rVV10's values differed by a median 0.013 eV (1%). But three of those searches ended with another path or site, and had values up to fourfold, or 1.5 eV, apart. RPBE has no dispersion term, so can put a state that dispersion binds, as it does a large adsorbed molecule, far too high. The methods' agreement is therefore also counted without it."}, {"for": ["α-cristobalite SiO₂(101) with 4.9 single silanols per nm²", "β-Si₃N₄(0001) with 6.0 NH₂ and 6.0 NH per nm²"], "about": "Plane-wave PAW DFT on slabs in VASP 6.6.1, with no zero-point terms. A learned potential proposed the structures, r²SCAN+rVV10 converged them, and any other method is a single point on those. This sort of step missed our check against measurements. Against 4 measured apparent activation energies, of silanes with silica's OH and of water with Al–CH₃, with zero-point terms added, r²SCAN+rVV10 was off by 0.27 eV on average (31% of their mean size), and too low in 2. On the same structures the error was 0.26 eV (30%) in HSE06-D3(BJ), 0.28 eV (33%) in rev-vdW-DF2, 0.48 eV (56%) in RPBE. Of 5 differences over 0.3 eV between those cases, r²SCAN+rVV10 had the right sign in 3, and was off by 0.45 eV (55%) on average. One reference was measured in supercritical CO₂, and one is our slope through two measured rates. No barrier of a metal precursor, or on a nitride, was checked. As a rough test of energies, one molecule's ligand exchanges in r²SCAN+rVV10 released this share of a whole cycle's measured heat, which includes the film's condensation: 72% for Al₂O₃. These checks, and any counts of repeated searches, are from calculations in our DFT code, another code. On our DFT code's structures for 81 cases, VASP's barriers and energies differed from that code's by a mean 0.016 eV in r²SCAN+rVV10 (1.4% of their mean size), by 0.009 eV or less in HSE06-D3(BJ) and RPBE (under 1%), and by 0.031 eV in rev-vdW-DF2 (3%). In the 38 quickest of 64 cases that were repeated whole, r²SCAN+rVV10's values differed by a median 0.013 eV (1%). But three of those searches ended with another path or site, and had values up to fourfold, or 1.5 eV, apart. RPBE has no dispersion term, so can put a state that dispersion binds, as it does a large adsorbed molecule, far too high. The methods' agreement is therefore also counted without it. A value “on a cluster” is a hybrid's on the slab, corrected to the named method on a cluster that is cut from it, and so isn't independent of that hybrid's."}], "members": [{"member": "Si(100)-(2×1), with one OH and one H on each dimer, and every OH on the same side of the row", "note": "Its own record lists a doubt. Its step draws two distant sites together, and its energies may be far lower at a closer pair.", "r²SCAN+rVV10": -0.12, "HSE06-D3(BJ)": -0.11, "rev-vdW-DF2": -0.11, "RPBE": -0.71}, {"member": "hydroxylated monoclinic HfO₂(001), with 7.6 bridging OH per nm²", "r²SCAN+rVV10": 0.53, "HSE06-D3(BJ)": 0.45, "rev-vdW-DF2": 0.4, "RPBE": -0.65}, {"member": "α-cristobalite SiO₂(101) with 4.9 single silanols per nm²", "note": "Its own record lists a doubt. It counts from a metastable form of the surface, which other members may not.", "r²SCAN+rVV10": -0.28, "HSE06-D3(BJ)": -0.37, "rev-vdW-DF2": -0.31, "RPBE": -1.09}, {"member": "β-Si₃N₄(0001) with 6.0 NH₂ and 6.0 NH per nm²", "note": "Its own record lists a doubt. Its step draws two distant sites together, and its energies may be far lower at a closer pair.", "r²SCAN+rVV10": 0.45, "HSE06-D3(BJ)": 0.34, "rev-vdW-DF2": 0.35, "RPBE": -0.47}], "agreement": {"margin": 0.03, "all methods but RPBE": {"on_each_member's_sign": {"agree": 4, "disagree": 0}, "on_each_pair's_order": {"agree": 6, "disagree": 0}}, "all methods": {"on_each_member's_sign": {"agree": 2, "disagree": 2}, "on_each_pair's_order": {"agree": 5, "disagree": 1}}, "HSE06-D3(BJ) against r²SCAN+rVV10": {"on_each_member's_sign": {"agree": 4, "disagree": 0}, "on_each_pair's_order": {"agree": 6, "disagree": 0}, "mean_difference": -0.0675, "mean_absolute_difference_as_percent_of_the_mean_size": 21.0, "mean_absolute_difference_in_changes_between_members_as_percent_of_their_mean_size": 12.3}, "rev-vdW-DF2 against r²SCAN+rVV10": {"on_each_member's_sign": {"agree": 4, "disagree": 0}, "on_each_pair's_order": {"agree": 6, "disagree": 0}, "mean_difference": -0.0625, "mean_absolute_difference_as_percent_of_the_mean_size": 19.6, "mean_absolute_difference_in_changes_between_members_as_percent_of_their_mean_size": 16.3}, "RPBE against r²SCAN+rVV10": {"on_each_member's_sign": {"agree": 2, "disagree": 2}, "on_each_pair's_order": {"agree": 5, "disagree": 1}, "mean_difference": -0.875, "mean_absolute_difference_as_percent_of_the_mean_size": 253.6, "mean_absolute_difference_in_changes_between_members_as_percent_of_their_mean_size": 62.7}}}]}